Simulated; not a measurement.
{"formula": "Mg2ZnAl", "space_group": "Cm", "property": "relaxed structure and formation energy", "method": {"name": "r²SCAN", "program": "dft", "known_error": "On alloys and other crystals with few anions or none in our tests, it missed measured formation enthalpies by 0.05 eV per atom and volumes by 1.5% on average. Its competing phases and elements may have used any of our builds. Put on one zero, their energies agreed within 0.13 meV per atom in nine of ten, but about one magnetic run in fifty ended in another state."}, "notes": ["A learned potential took the relaxation's first steps, and DFT finished it. No distortion of lower symmetry was looked for, except any that an order of spins or orbitals brings, so the crystal may be unstable against one.", "The hull is built from a list of measured and predicted phases of these elements, in the same method. Most of those were relaxed by a learned potential and then loosely by DFT, which in a few left the potential's cell as it was.", "The states at the Fermi level are averaged over about 0.1 eV.", "A label such as Mg1 counts that element's sites, in the structure's order.", "The formation energy is relative to hcp Mg, hcp Zn and fcc Al."], "caution": "Some of these results are doubtful; see the notes after them.", "structure": {"cell": {"a": 10.497, "b": 3.026, "c": 4.978, "beta": 110.46}, "sites": [["Mg", "2a", 0, 0, 0], ["Mg", "2a", 0.2184, 0, 0.6384], ["Zn", "2a", 0.4698, 0, 0.4912], ["Al", "2a", 0.7597, 0, 0.1658]], "relaxed_in": "r²SCAN", "before_relaxation": {"source": "a calculated one from the Alexandria database", "space_group": "Cm", "cell": {"a": 10.713, "b": 2.951, "c": 5.035, "beta": 106.5}, "sites": [["Mg", "2a", 0, 0, 0], ["Mg", "2a", 0.2143, 0, 0.6503], ["Zn", "2a", 0.4645, 0, 0.4852], ["Al", "2a", 0.7586, 0, 0.1758]]}}, "values": {"formation_energy_eV_per_atom": 0.007, "energy_above_hull_meV_per_atom": 81, "cohesive_energy_eV_per_atom": 2.11, "band_gap_eV": 0.0, "states_at_fermi_level_per_eV_per_atom": 0.37, "unenhanced_sommerfeld_coefficient_mJ_per_K2_per_mol_of_atoms": 0.86, "density_g_per_cm3": 3.16, "volume_Å3_per_atom": 18.52, "magnetic_order": "none", "dimensions_of_bonding": 3, "is_polar": true, "nearest_neighbours_Å": {"Zn–Al": 2.7, "Mg–Zn": 2.87}, "neighbours": {"Mg1": "4 Zn (2 at 2.87 and 2 at 2.99 Å), 3 Al (1 at 2.92 and 2 at 2.97 Å) and 6 Mg at 3.03 to 3.37 Å", "Mg2": "3 Zn (2 at 2.88 and 1 at 2.98 Å), 4 Al (2 at 2.93 and 2 at 2.95 Å) and 6 Mg at 3.03 to 3.37 Å", "Zn": "2 Al at 2.70 Å, 7 Mg at 2.87 to 2.99 Å and 2 Zn at 3.03 Å", "Al": "2 Zn at 2.70 Å, 7 Mg at 2.92 to 2.97 Å and 2 Al at 3.03 Å"}, "lowest_mixture_of_other_formulas": [{"formula": "Mg3Zn2Al", "space_group": "Fd-3m", "share_of_atoms": 0.75, "formation_energy_eV_per_atom": -0.094, "structure_is_by_analogy": true}, {"formula": "Mg3Al2", "space_group": "P4_132", "share_of_atoms": 0.156, "formation_energy_eV_per_atom": -0.018, "structure_is_from": "OQMD"}, {"formula": "MgAl2", "space_group": "P6_3/mmc", "share_of_atoms": 0.094, "formation_energy_eV_per_atom": -0.012, "structure_is_from": "the Materials Project"}], "energy_above_that_mixture_meV_per_atom": 81}, "notes_on_the_results": {"notes": ["Another structure of this formula, one from Alexandria in space group Pm, lies 36 meV per atom below the crystal. That structure has a formation energy of −0.030 eV per atom and 18.6 Å³ per atom, and is listed with 4 atoms in its primitive cell. On its own mesh of k-points, that structure's gap is zero in r²SCAN.", "No moments survive from a start with parallel spins."]}, "run_times": {"relaxation_and_ground_state": ["The learned potential PET-MAD, first guess at the structure, which DFT may not use (4 atoms): 7 s on 4 vCPUs (AMD EPYC).", "r²SCAN single point, 3 runs (4 atoms): from 6 s (432 k-points, light settings) to 9 s (432 k-points, spin-polarised, light settings) on 4 vCPUs (Intel Xeon), summing to 23 s.", "r²SCAN relaxation, 2 runs (4 atoms): 6 s (560 k-points, 7 steps) and 19 s (3,000 k-points, 6 steps) on 16 vCPUs.", "r²SCAN single point with band energies (4 atoms, 640 k-points, bands at 817 k-points): 13 s on 16 vCPUs (Intel Xeon).", "Together these used 12 vCPU-minutes."]}}